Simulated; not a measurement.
{"formula": "Cs2RbAgCl4", "space_group": "Cmcm", "property": "Bader charges", "method": {"name": "r²SCAN+rVV10, with Bader's analysis of the density", "program": "our DFT code", "known_error": "In our tests on over 100 crystals, our DFT code's and VASP's mean charges of an element differed by 0.01 e in the median, and by about 0.3 e at most, in perchlorates, where our DFT code's match a calculation with all the electrons."}, "notes": ["Sites are numbered by element in the order of the structure's list, and are given only where an element's atoms differ by 0.05 e or more.", "A Bader charge is not an oxidation state: in a salt it's usually smaller, and in an alloy it also counts how the atoms share the space.", "Our own script averages the atoms' charges, and gives any maximum of the density on a bond between two like atoms of a non-metal or metalloid to those atoms.", "The remaining notes are on the crystal's structure and ground state.", "r²SCAN+rVV10 puts Cu's and Ag's filled d levels too high, so such a compound's gap is typically 1 to 2 eV too narrow, and can close."], "structure": {"cell": {"a": 4.551, "b": 14.707, "c": 16.972}, "sites": [["Cs", "8f", 0, 0.3545, 0.0563], ["Rb", "4c", 0, 0.0984, 0.25], ["Ag", "4c", 0, 0.828, 0.25], ["Cl", "4a", 0, 0, 0], ["Cl", "4c", 0, 0.4211, 0.25], ["Cl", "8f", 0, 0.2932, 0.6398]], "relaxed_in": "r²SCAN+rVV10", "starting_structure": "a calculated one from the Alexandria database"}, "values": {"mean_charges_e": {"Cs": 0.84, "Rb": 0.88, "Ag": 0.53, "Cl": -0.77}, "charges_of_unlike_sites_e": {"Cl1": -0.85, "Cl2": -0.71, "Cl3": -0.77}, "mean_basin_volumes_Å3": {"Cs": 37.5, "Rb": 30.5, "Ag": 24.3, "Cl": 36.7}}, "ground_state": {"method": "r²SCAN+rVV10", "program": "our DFT code", "energy_above_hull_meV_per_atom": 75, "magnetic_order": "none"}, "notes_on_the_results": {"notes": ["The basins leave out 3% of the cell, where the density is under 0.001 electrons per bohr³."]}, "run_times": {"this_property": ["Our DFT code, r²SCAN+rVV10 single point with Bader charges (16 atoms, 80 k-points): 18 s on 16 vCPUs (Intel Xeon)."]}}